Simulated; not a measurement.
{"formula": "TiFeZn", "space_group": "I4mm", "property": "optical response and colour of a metal", "method": {"name": "r²SCAN", "program": "dft", "known_error": "In our tests on 21 metals, its reflectance near 633 nm missed the measured one by 4 percentage points in the median, but by 19 to 28 in copper, TiN and AuAl₂, and in an earlier test by 38 in VN."}, "notes": ["The spectrum is that of independent particles, without local fields or spin–orbit coupling. The free electrons' damping isn't calculated, but taken as 0.1 eV. The transitions between bands are smeared by 0.1 eV, and their lifetimes, which would smooth peaks and dips, are left out.", "A reflectance is a flat surface's at normal incidence, and the colour is that of its mirror reflection in daylight. They and ε are means over polarisations. The film is free-standing and has that mean ε, and the sunlight is AM1.5G. The sphere is far smaller than the wavelength, and a value for a range is a mean over photon energy.", "These are the figures of the magnetic order that is given, and can change much with that order. The plasma energy and colour can be far off if the moments are false.", "The lowest plasmon is taken as the first energy at which ε₁ rises through zero with an ε₂ under 2, or under 5 if that zero is sharp. The strongest peak of energy loss can lie far higher. Over 8 eV ε₁ often grazes zero, so the plasmon can be many eV wide, and another zero could have counted. Its energy hasn't been tested against measurement.", "The remaining notes are on the crystal's structure and ground state.", "r²SCAN puts the magnetic metals Cr, Fe and Co too low in energy beside many of their compounds, so one that has been made can seem unstable, most of all where that element is among its competing phases.", "r²SCAN can give a metal moments that are too large, or that the real one lacks, and can choose the wrong order."], "structure": {"cell": {"a": 3.133, "c": 8.512}, "sites": [["Ti", "2a", 0, 0, 0], ["Fe", "2a", 0, 0, 0.3505], ["Zn", "2a", 0, 0, 0.6851]], "relaxed_in": "r²SCAN", "starting_structure": "a calculated one from the Alexandria database"}, "values": {"unscreened_plasma_energy_of_free_electrons_eV": 3.84, "least_unscreened_plasma_energy_over_polarisations_eV": 2.21, "polarisation_of_plasmon_and_onset": "across c", "lowest_plasmon_eV": 15.0, "interband_onset_eV": null, "reflectance_percent": {"450 nm": 52, "550 nm": 50, "633 nm": 51, "650 nm": 51}, "permittivity_at_633_nm": {"ε1": 6.6, "ε2": 23}, "interband_ε2": {"0.5 eV": 9.5, "0.75 eV": 27, "1 eV": 29, "1.25 eV": 25, "1.5 eV": 22, "2 eV": 22, "3 eV": 16, "5 eV": 7.5}, "colour_CIELAB": {"L*": 76, "a*": 2, "b*": -1, "C*": 2}, "sunlight_absorbed_by_an_opaque_piece_percent": 47, "daylight_through_a_10_nm_film_percent": 22, "width_of_hyperbolic_range_eV": 0.13, "absorption_of_a_small_sphere_in_water_um2_per_um3": {"400 to 700 nm": 12, "700 to 1350 nm": 5.1}, "mean_interband_ε2_from_800_to_2500_nm": 25}, "ground_state": {"method": "r²SCAN", "program": "dft", "energy_above_hull_meV_per_atom": 125, "magnetic_order": "ferrimagnetic"}, "notes_on_the_results": {"notes": ["The free electrons' plasma energy is 3.84 eV (4.4 across c and 2.2 along c). The plasmon is given for light polarised across c, where the crystal conducts best. That polarisation's ε₁ first rises through zero at 0.88 eV, but with an ε₂ of 28 that is too damped to count as a plasmon. The lowest zero that is sharp, or has little loss, is the plasmon at 15.00 eV. By axis, the lowest plasmons are: none under 8 eV (a zero at 0.88 eV is too damped) across c and 7.12 eV (a zero at 0.33 eV is too damped) along c.", "Up to 8 eV, the mean ε₂ of the transitions between bands has a local peak of 30 at 0.9 eV. For light polarised across c, the ε₂ of the transitions between bands is already over 1 at 0.3 eV, the lowest energy that is looked at, so no onset is given. A clear window, in which it stays under 1 just above the plasmon, is looked for only where the plasmon lies under 5 eV.", "At 633 nm, depending on the polarisation, it reflects 49% across c and 56% along c, a contrast of 7 points.", "The absorption of a small sphere of it in water has no strong, clear peak between 0.5 and 5 eV, but rises to 70 μm² per μm³ by 5 eV. The sphere's plasmon needs ε₁ near −3.5 and a small ε₂.", "From 0.41 eV to 0.54 eV the crystal is hyperbolic: ε₁ is negative for one polarisation and positive for another, and in both larger in size than ε₂. The loss matters least at 0.46 eV, where ε is −52 + 27i across c and 24 + 12i along c. Its lower end is set by the positive ε₁, and just beyond it ε is 13 + 14i along c. Its upper end is set by the negative ε₁, and just beyond it ε is −22 + 25i across c."]}, "run_times": {"this_property": ["r²SCAN single point with independent-particle optics (3 atoms, 5,400 k-points, 2,700-point k-mesh for the optics, 45 bands, k·p interpolation between the k-points, spin-polarised): 1.9 min on 4 vCPUs (Intel Xeon)."]}}